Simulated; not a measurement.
{"material": "amorphous Ge₂₂As₁₄Se₅₃Te₁₁", "family": "selector and phase-change alloys", "design": {"base": "Se", "second": "Ge", "second_percent": 22, "third": "As", "third_percent": 14, "fourth": "Te", "fourth_percent": 11}, "nominal_atomic_percent": {"As": 14.0, "Ge": 22.0, "Se": 53.0, "Te": 11.0}, "method": "A learned potential (a NEP) cooled 6 melts of about 100 atoms (starting temperature 1200 K) at 0.7 K/ps, under 0.3 GPa, and another, PET-MAD, annealed them. r²SCAN+rVV10 then relaxed each glass's atoms and volume at 0 K. The melts were cooled under a load, which was chosen to bring six trial glasses near their measured densities. So fast a quench leaves more disorder than a real glass has, and the composition may really crystallise or unmix. VASP then calculated the cells in r²SCAN+rVV10 at one k-point, without spin. A cell counts as relaxed if no force is over 0.15 eV/Å. A learned potential proposes how the ions follow a strain or a field, and directions in which it slides are pinned. That can leave one cell's modulus a fifth too high. The moduli are Voigt's averages, an upper bound. Neighbours are counted within 0.4 Å of the sum of their covalent radii but not across four-membered rings, and their means are over the atoms. The mean bond length averages each kind of bond's median. The formation energy is from the elements' crystals and molecules, whose runs had their own cutoff and k-meshes, with no correction. The electrons' responses are plain r²SCAN's. The spectrum is of independent electrons on a finer mesh, with the empty bands raised by HSE06's shift. Tauc's line is fitted where α is 100,000 to 400,000 per cm. The index is at 1550 nm, from that spectrum alone. The index leaves out the defects' absorption, below the Tauc gap or under 0.25 eV in r²SCAN. A nearly gapless cell's index can be a fifth from the others'.", "check_against_measurements": {"summary": "Against measurements on chalcogenide films and glasses, this method's mean error, and its root-mean-square error in a change, were: density 3% low and 4% (32 cases, and 1 with no value); Young's modulus 14% low and 20% (32 cases); index 7% high and 11% (18 cases); dielectric constant κ 4% high and 24% (8 cases, and 2 with no value); Tauc gap 22% low and 29% (27 cases). Over amorphous materials of all sorts, they were 1% high and 2% for 50 bond lengths, and 1% high and 13% for 53 coordination numbers. Between like materials the Tauc gap did no better than predicting no change. There were too few cases to judge dielectric constant κ. No formation energy or thermal conductivity was compared.", "properties": {"density": {"bar": "met", "least_change_taken_as_resolved": "10%"}, "Young's modulus": {"bar": "missed, with an error in a change of 20%, against a bar of 13% and 44% for predicting no change", "least_change_taken_as_resolved": "22%"}, "refractive index": {"bar": "missed, with an error in a change of 11%, against a bar of 3.5% and 22% for predicting no change", "least_change_taken_as_resolved": "13%"}, "mean bond length": {"bar": "missed, with an error in a change of 2.7% among films, against a bar of 2% and 22% for predicting no change", "least_change_taken_as_resolved": "4%"}, "mean coordination number": {"bar": "missed, with an error in a change of 13% (15% among films), against a bar of 10% and 69% for predicting no change", "least_change_taken_as_resolved": "17%"}}, "failed": {"Tauc gap, between like materials": "an error in a change of 29%, against a bar of 9% and 24% for predicting no change"}}, "remarks": ["Tauc's line is fitted to the cells' mean r²SCAN spectrum of independent electrons, raised by that much, where α is 100,000 to 400,000 cm⁻¹."], "density_g_per_cm3": {"mean": 4.424, "standard_error": 0.037, "cells": 6}, "youngs_modulus_gpa": {"mean": 16.571, "standard_error": 0.725, "cells": 6}, "refractive_index": {"mean": 2.718, "standard_error": 0.045, "cells": 4}, "static_dielectric_constant": {"mean": 10.179, "standard_error": 0.897, "cells": 3}, "tauc_gap_ev": {"mean": 1.461, "standard_error": 0.052, "cells": 4}, "mean_coordination": {"mean": 2.58, "standard_error": 0.005, "cells": 6}, "mean_bond_length_angstrom": {"mean": 2.435, "standard_error": 0.002, "cells": 6}, "formation_energy_ev_per_atom": {"mean": -0.119, "standard_error": 0.002, "cells": 6}, "reuss_lower_bound_on_youngs_modulus_gpa": 14.317, "neighbours": {"As": {"As": {"number": 0.286, "median_distance_angstrom": 2.505}, "Ge": {"number": 0.214, "median_distance_angstrom": 2.488}, "Se": {"number": 1.952, "median_distance_angstrom": 2.421}, "Te": {"number": 0.548, "median_distance_angstrom": 2.662}}, "Ge": {"As": {"number": 0.136, "median_distance_angstrom": 2.488}, "Ge": {"number": 0.045, "median_distance_angstrom": 2.497}, "Se": {"number": 3.409, "median_distance_angstrom": 2.381}, "Te": {"number": 0.379, "median_distance_angstrom": 2.61}}, "Se": {"As": {"number": 0.516, "median_distance_angstrom": 2.421}, "Ge": {"number": 1.415, "median_distance_angstrom": 2.381}, "Te": {"number": 0.057, "median_distance_angstrom": 2.55}}, "Te": {"As": {"number": 0.697, "median_distance_angstrom": 2.662}, "Ge": {"number": 0.758, "median_distance_angstrom": 2.61}, "Se": {"number": 0.273, "median_distance_angstrom": 2.55}, "Te": {"number": 0.303, "median_distance_angstrom": 2.77}}}, "spectrum": {"note": "Near and below the gap it includes the defect states that so fast a quench leaves.", "photon_energy_ev": [0.5, 1.0, 1.5, 2.0, 2.5, 3.0, 3.5, 4.0, 4.5], "epsilon_2": [0.0, 0.0, 0.275, 1.825, 4.061, 6.31, 7.194, 7.241, 7.771]}, "notes_on_the_results": {"remarks": ["Cell 2 gave no response to a field. The electrons didn't reach self-consistency.", "HSE06's highest filled and lowest empty levels at Γ, which may be a defect's, lie 1.80, 1.35, 1.40, 1.52 eV apart in the cells. It puts the six levels on each side of the gap 0.51 eV further apart, on average, than r²SCAN does.", "The cells' own indices are 2.601, 2.714, 2.735, 2.819, and those cells' mean density is 4.399 g/cm³."]}, "run_times": ["melt and quench on a learned NEP in LAMMPS, and an anneal on PET-MAD-S 1.6, 6 runs (100 atoms): 775 to 813 s each on 4 vCPUs (AMD EPYC).", "r²SCAN+rVV10 relaxation in VASP, 6 runs (100 atoms): 692 to 1,954 s each on 16 vCPUs (AMD EPYC, Intel Xeon).", "r²SCAN response to a field in VASP, 3 runs (100 atoms): 1,455 to 2,174 s each on 16 vCPUs (AMD EPYC).", "r²SCAN+rVV10 force constants in VASP, 3 runs (100 atoms): 663 to 771 s each on 16 vCPUs (AMD EPYC).", "r²SCAN+rVV10 elastic constants in VASP, 6 runs (100 atoms): 663 to 1,872 s each on 16 vCPUs (AMD EPYC, Intel Xeon).", "HSE06 levels in VASP, 4 runs (100 atoms): 135 to 560 s each on 16 vCPUs (AMD EPYC, Intel Xeon).", "r²SCAN optical spectrum in VASP, 4 runs (100 atoms): 363 to 1,204 s each on 16 vCPUs (AMD EPYC, Intel Xeon).", "r²SCAN response to a field in VASP, with no result: 5,471 s on 16 vCPUs (AMD EPYC)."]}